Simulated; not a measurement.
{"formula": "Sr3BiP", "space_group": "Pnma", "property": "phonon spectrum", "method": {"name": "harmonic phonons by finite displacements in r²SCAN+rVV10", "program": "The DFT code for the forces and phonopy 4.13 for the interpolation, with our own scripts for the force constants and sums", "known_error": "In our tests of r²SCAN on insulators without moments, the highest optical frequency at Γ, without any longitudinal shift, was typically 1.3% from the measured one (91 crystals) and the entropy at 298 K 1.2% (62), with nine in ten within about 6 and 4%, but one soft polar mode was 30% too low."}, "notes": ["The force constants are from frozen waves at 8 distinct wavevectors, on a superlattice that is at least 15 Å across.", "The LO–TO splitting is from Born charges and ε∞ found by perturbation theory with r²SCAN.", "The optical frequencies at Γ are without the shift of the longitudinal modes.", "The sums over the modes are given whether or not the crystal survives to each temperature, and leave out anharmonicity and thermal expansion.", "An instability between the calculated wavevectors could be missed, as could a weak one to a uniform strain.", "The Debye temperature is that of a Debye spectrum with the same mean frequency, and can lie far from the usual one, which rests on the sound waves.", "The dispersion's lines are in the reciprocal axes of the conventional cell, and run from Γ up to the wave that doubles the primitive cell. A point with * is interpolated, which is least sure for the lowest branches, and can make a real mode imaginary. At ζ = 0 the longitudinal modes have their shift for that direction.", "Wavevectors q are in the reciprocal axes of the conventional cell.", "The vibrations are calculated without spin–orbit coupling, which can shift them with such heavy atoms.", "The remaining notes are on the crystal's structure and ground state.", "Without spin–orbit coupling, the gap in r²SCAN+rVV10 of a compound of Pb, Bi or Po can be far wider than the real one, as it is in PbTe and Bi₂Te₃.", "With spin–orbit coupling a gap in r²SCAN+rVV10 is usually too narrow, so it needn't be nearer the real one than the gap without."], "values": {"has_imaginary_modes": false, "highest_frequency_cm-1": 281, "optical_frequencies_at_gamma_cm-1": [30, 44, 45, 46, 47, 47, 49, 50, 51, 54, 56, 62, 65, 69, 70, 72, 73, 76, 76, 77, 77, 78, 86, 92, 95, 99, 99, 99, 112, 112, 112, 113, 113, 114, 116, 117, 120, 123, 127, 128, 131, 134, 155, 167, 173, 223, 226, 228, 230, 236, 238, 240, 241, 253, 255, 255, 271], "highest_longitudinal_frequency_at_gamma_cm-1": 281, "frequencies_at_zone_boundary_cm-1": {"q = (0, 1/2, 1/2)": [24, 24, 30, 30, 37, 37, 44, 44, 48, 48, 50, 50, 58, 58, 62, 62, 68, 68, 73, 73, 78, 78, 82, 82, 99, 99, 100, 100, 104, 104, 106, 106, 112, 112, 112, 112, 117, 117, 121, 121, 122, 122, 128, 128, 146, 146, 147, 147, 227, 227, 229, 229, 244, 244, 245, 245, 260, 260, 260, 260], "q = (1/2, 0, 1/2)": [24, 24, 32, 32, 39, 39, 42, 42, 45, 45, 47, 47, 56, 56, 59, 59, 64, 64, 77, 77, 81, 81, 84, 84, 88, 88, 93, 93, 95, 95, 104, 104, 109, 109, 109, 109, 112, 112, 122, 122, 130, 130, 134, 134, 150, 150, 170, 170, 226, 226, 226, 226, 236, 236, 248, 248, 254, 254, 265, 265], "q = (0, 1/2, 0)": [25, 25, 30, 30, 37, 37, 45, 45, 47, 47, 52, 52, 58, 58, 62, 62, 67, 67, 75, 75, 75, 75, 79, 79, 92, 92, 94, 94, 105, 105, 110, 110, 110, 110, 114, 114, 116, 116, 122, 122, 125, 125, 127, 127, 136, 136, 165, 165, 225, 225, 231, 231, 237, 237, 242, 242, 257, 257, 277, 277], "q = (0, 0, 1/2)": [27, 27, 31, 31, 37, 37, 41, 41, 44, 44, 52, 52, 57, 57, 61, 61, 67, 67, 73, 73, 82, 82, 82, 82, 86, 86, 96, 96, 105, 105, 110, 110, 112, 112, 114, 114, 114, 114, 122, 122, 123, 123, 127, 127, 140, 140, 161, 161, 226, 226, 229, 229, 239, 239, 254, 254, 255, 255, 258, 258], "q = (1/2, 1/2, 0)": [29, 29, 29, 29, 39, 39, 39, 39, 51, 51, 51, 51, 57, 57, 57, 57, 73, 73, 73, 73, 83, 83, 83, 83, 96, 96, 96, 96, 105, 105, 105, 105, 118, 118, 118, 118, 119, 119, 119, 119, 124, 124, 124, 124, 143, 143, 143, 143, 231, 231, 231, 231, 240, 240, 240, 240, 262, 262, 262, 262], "q = (1/2, 1/2, 1/2)": [29, 29, 29, 29, 37, 37, 37, 37, 45, 45, 45, 45, 57, 57, 57, 57, 73, 73, 73, 73, 82, 82, 82, 82, 93, 93, 93, 93, 101, 101, 101, 101, 111, 111, 111, 111, 121, 121, 121, 121, 127, 127, 127, 127, 155, 155, 155, 155, 227, 227, 227, 227, 245, 245, 245, 245, 258, 258, 258, 258], "q = (1/2, 0, 0)": [34, 34, 36, 36, 39, 39, 40, 40, 43, 43, 46, 46, 54, 54, 63, 63, 64, 64, 78, 78, 81, 81, 88, 88, 88, 88, 93, 93, 102, 102, 108, 108, 112, 112, 116, 116, 118, 118, 121, 121, 123, 123, 128, 128, 137, 137, 159, 159, 229, 229, 233, 233, 239, 239, 245, 245, 255, 255, 265, 265]}, "dispersion_cm-1": {"(ζ, 0, 0)": {"ζ = 0": [0, 0, 0, 30, 44, 45, 46, 47, 49, 50, 50, 51, 54, 56, 62, 65, 69, 70, 73, 75, 75, 76, 77, 78, 79, 86, 93, 95, 99, 99, 99, 112, 112, 113, 113, 113, 114, 116, 120, 123, 127, 127, 128, 131, 134, 155, 167, 173, 223, 226, 228, 236, 238, 240, 241, 253, 255, 255, 257, 278], "ζ = 1/4*": [20, 21, 32, 33, 42, 42, 42, 45, 46, 47, 50, 52, 53, 57, 59, 64, 65, 66, 67, 75, 81, 82, 82, 82, 85, 91, 93, 96, 99, 101, 104, 110, 112, 113, 114, 114, 115, 117, 119, 123, 124, 126, 129, 129, 130, 155, 157, 168, 227, 227, 229, 236, 238, 240, 242, 252, 254, 255, 257, 274], "ζ = 1/2": [34, 34, 36, 36, 39, 39, 40, 40, 43, 43, 46, 46, 54, 54, 63, 63, 64, 64, 78, 78, 81, 81, 88, 88, 88, 88, 93, 93, 102, 102, 108, 108, 112, 112, 116, 116, 118, 118, 121, 121, 123, 123, 128, 128, 137, 137, 159, 159, 229, 229, 233, 233, 239, 239, 245, 245, 255, 255, 265, 265]}, "(0, ζ, 0)": {"ζ = 0": [0, 0, 0, 30, 45, 46, 47, 47, 49, 50, 51, 54, 56, 56, 62, 65, 69, 70, 72, 73, 76, 77, 77, 78, 80, 86, 92, 95, 99, 99, 100, 112, 112, 112, 113, 113, 116, 117, 120, 121, 123, 127, 128, 131, 134, 155, 167, 173, 223, 226, 230, 231, 236, 238, 240, 241, 255, 255, 271, 281], "ζ = 1/4*": [13, 16, 25, 30, 40, 41, 45, 46, 46, 51, 51, 56, 57, 57, 58, 66, 68, 70, 73, 73, 74, 77, 78, 79, 88, 92, 93, 97, 97, 101, 102, 110, 112, 113, 115, 115, 116, 116, 118, 122, 125, 127, 128, 130, 131, 149, 165, 170, 224, 226, 230, 231, 236, 238, 241, 241, 256, 256, 273, 280], "ζ = 1/2": [25, 25, 30, 30, 37, 37, 45, 45, 47, 47, 52, 52, 58, 58, 62, 62, 67, 67, 75, 75, 75, 75, 79, 79, 92, 92, 94, 94, 105, 105, 110, 110, 110, 110, 114, 114, 116, 116, 122, 122, 125, 125, 127, 127, 136, 136, 165, 165, 225, 225, 231, 231, 237, 237, 242, 242, 257, 257, 277, 277]}, "(0, 0, ζ)": {"ζ = 0": [0, 0, 0, 30, 44, 45, 46, 47, 47, 49, 50, 51, 54, 56, 65, 69, 70, 72, 72, 73, 75, 76, 77, 77, 79, 86, 92, 95, 99, 99, 99, 112, 112, 113, 113, 114, 114, 116, 117, 123, 127, 127, 128, 131, 134, 155, 167, 173, 226, 227, 228, 230, 236, 238, 240, 253, 255, 255, 269, 271], "ζ = 1/4*": [18, 21, 30, 35, 35, 40, 41, 44, 46, 47, 51, 51, 54, 56, 60, 63, 68, 71, 72, 73, 78, 79, 80, 82, 85, 87, 94, 97, 101, 102, 105, 108, 109, 112, 115, 115, 116, 116, 120, 123, 124, 126, 129, 129, 129, 156, 158, 169, 226, 227, 229, 229, 238, 240, 243, 254, 254, 255, 265, 266], "ζ = 1/2": [27, 27, 31, 31, 37, 37, 41, 41, 44, 44, 52, 52, 57, 57, 61, 61, 67, 67, 73, 73, 82, 82, 82, 82, 86, 86, 96, 96, 105, 105, 110, 110, 112, 112, 114, 114, 114, 114, 122, 122, 123, 123, 127, 127, 140, 140, 161, 161, 226, 226, 229, 229, 239, 239, 254, 254, 255, 255, 258, 258]}}, "density_of_states": {"bin_width_cm-1": 20, "percent_of_modes": [0, 10, 14, 10, 13, 16, 11, 4, 2, 0, 0, 9, 8, 3]}, "mean_frequency_cm-1": 118, "mean_frequency_by_element_cm-1": {"Sr": 101, "Bi": 59, "P": 225}, "debye_temperature_of_the_mean_frequency_K": 226, "widest_gap_cm-1": 50, "branch_groups": [{"branches": 48, "range_cm-1": [0, 173], "kinetic_energy_percent": {"Sr": 72, "Bi": 25}}, {"branches": 12, "range_cm-1": [223, 281], "kinetic_energy_percent": {"P": 87, "Sr": 13}}], "zero_point_energy_meV_per_atom": 21.9, "vibrational_free_energy_meV_per_atom": {"50 K": 20, "100 K": 13, "200 K": -17, "298 K": -57, "600 K": -226, "1000 K": -509}, "vibrational_entropy_J_per_K_mol_atoms": {"50 K": 8.9, "100 K": 20.0, "200 K": 34.9, "298 K": 44.3, "600 K": 61.4, "1000 K": 74.1}, "isochoric_heat_capacity_J_per_K_mol_atoms": {"50 K": 12.5, "100 K": 19.3, "200 K": 23.1, "298 K": 24.1, "600 K": 24.7, "1000 K": 24.9}, "isochoric_specific_heat_at_298_K_J_per_g_K": 0.239, "mean_on_site_force_constant_N_per_m": {"Sr": 64, "Bi": 53, "P": 97}, "rms_displacement_along_one_axis_at_298_K_Å": {"Sr": 0.133, "Bi": 0.134, "P": 0.105}, "rms_displacement_along_one_axis_at_0_K_Å": {"Sr": 0.049, "Bi": 0.041, "P": 0.053}, "rms_displacement_by_axis_at_298_K_Å": {"Sr": {"a": 0.128, "b": 0.135, "c": 0.137}, "Bi": {"a": 0.122, "b": 0.14, "c": 0.139}, "P": {"a": 0.101, "b": 0.107, "c": 0.108}}}, "structure": {"cell": {"a": 8.311, "b": 11.267, "c": 7.872}, "sites": [["Sr", "4c", 0.043, 0.25, 0.1076], ["Sr", "8d", 0.1959, 0.0546, 0.6923], ["Bi", "4c", 0.4317, 0.25, 0.9802], ["P", "4a", 0, 0, 0]], "relaxed_in": "r²SCAN+rVV10", "starting_structure": "a guess, made by putting other elements into another crystal's structure, and relaxing or resizing it with learned potentials"}, "ground_state": {"method": "r²SCAN+rVV10", "program": "dft", "energy_above_hull_meV_per_atom": 0, "magnetic_order": "none"}, "notes_on_the_results": {"notes": ["The zone's boundary is listed only where a wave doubles the cell. The softest mode there has 49% of its kinetic energy on Bi and 49% on Sr. Sr moves furthest."]}, "run_times": {"this_property": ["r²SCAN+rVV10 single point (20 atoms, 32 k-points): 37 s on 4 vCPUs (AMD EPYC).", "r²SCAN+rVV10 single point, 80 runs: from 15 s (20 atoms, 32 k-points) to 1.9 min (40 atoms, 16 k-points) on 16 vCPUs, summing to 59 min.", "r²SCAN DFPT permittivity and Born charges with their ground state (20 atoms, 36 k-points, 144-point k-mesh for the density and further k-points of its own for the field's response): 2.8 min on 16 vCPUs (AMD EPYC).", "phonopy, phonon spectrum and thermal properties from given force constants (20 atoms): 4 s on 4 vCPUs (AMD EPYC).", "phonopy, phonon density of states from given force constants (20 atoms): 2 s on 4 vCPUs (AMD EPYC).", "phonopy, phonon dispersion from given force constants (20 atoms): 2 s on 4 vCPUs (AMD EPYC).", "Together these used 16 vCPU-hours."]}}